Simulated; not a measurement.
{"formula": "K2Eu(CO3)2", "space_group": "R-3m", "property": "effective masses", "method": {"name": "r²SCAN without spin–orbit coupling or phonons, as the bare bands' conductivity masses, averaged over each edge's carriers at 300 K", "program": "The DFT code and BoltzTraP2 26.3.1", "known_error": "We have no test on magnets or on bands as narrow as its holes', whose masses depend strongly on the functional, and whose real carriers often hop as small polarons."}, "notes": ["A carrier's mass is the harmonic mean over directions.", "The distance to the next band is the least at one k-point, among the states within 0.1 eV of the edge.", "A density-of-states mass is that of one band with both spins which would hold as many carriers.", "Spin–orbit coupling on its heavy atoms can change the masses markedly.", "The moments are held in their order, which a real crystal may have lost at 300 K. Another order, even of nearly the same energy, can halve or double a heavy mass.", "Values are capped at 50 mₑ. A heavier mass is only rough, and the interpolation's noise can make it far too light.", "r²SCAN puts europium's filled 4f states too high, so the holes here may be theirs where a real crystal's aren't.", "The remaining notes are on the crystal's structure and ground state.", "r²SCAN can make the volume of a compound of divalent Eu 5% too small.", "r²SCAN puts europium's filled 4f states too high, so the real gap may be much wider than r²SCAN's.", "r²SCAN can choose the wrong magnetic order, or give one to a crystal that really has none."], "caution": "Some of these results are doubtful; see the notes after them.", "values": {"electron_mass_mₑ": 0.71, "electron_masses_by_direction_mₑ": {"in the ab plane": 0.62, "along c": 0.99}, "electron_density_of_states_mass_mₑ": 0.45, "effective_density_of_conduction_states_at_300_K_per_cm3": 7.5e+18, "conduction_bottom_at": "Γ", "distance_to_the_next_conduction_band_of_its_spin_eV": 1.12, "distance_to_the_conduction_bottom_of_the_other_spin_eV": 0.28, "hole_mass_mₑ": "over 50", "hole_masses_by_direction_mₑ": {"in the ab plane": 34, "along c": "over 50"}, "hole_density_of_states_mass_mₑ": 30, "effective_density_of_valence_states_at_300_K_per_cm3": 4.1e+21, "valence_top_at": "Γ", "distance_to_the_next_valence_band_of_its_spin_eV": 0.0, "distance_to_the_valence_top_of_the_other_spin_eV": "over 3"}, "structure": {"cell": {"a": 5.457, "c": 18.963}, "sites": [["K", "6c", 0, 0, 0.204], ["Eu", "3a", 0, 0, 0], ["C", "6c", 0, 0, 0.4178], ["O", "18h", 0.1364, 0.8636, 0.582]], "relaxed_in": "r²SCAN", "starting_structure": "a calculated one, made by putting other elements into a structure from the Materials Project or the Crystallography Open Database and relaxing it with the learned potential PET-OMat"}, "ground_state": {"method": "r²SCAN", "program": "dft", "energy_above_hull_meV_per_atom": 10, "magnetic_order": "ferromagnetic", "kind_of_order_is_decided_in_this_method": false}, "notes_on_the_results": {"notes": ["Holes, whose edge lies at Γ: 34.4 mₑ in the ab plane and 960 along c, with a harmonic mean of 51. Their density-of-states mass, that of one band with both spins which would hold as many carriers as all their valleys do, is 29.9 mₑ. Two bands of one spin meet at the edge, to within 5 meV. The other spin's edge lies about 3.97 eV lower.", "The gap of these bands, 0.35 eV, is well under HSE06's, 2.47, so their edges may be other states than the real ones, or have other shapes.", "The remaining notes are on the crystal's structure and ground state.", "The magnetic order is undecided, since the lowest states are too close to rank with confidence.", "The gap depends on the order: in r²SCAN and on the same k-points, another state, with opposed spins and no net moment, has a gap that is 0.09 eV wider."]}, "run_times": {"this_property": ["r²SCAN single point with band energies, 5 runs (11 atoms, 242 k-points, spin-polarised): from 10 s (bands at 127 k-points) to 23 s (bands at 320 k-points) on 16 vCPUs, summing to 73 s.", "r²SCAN single point with band energies (11 atoms, 242 k-points, bands at 1 k-point, spin-polarised): 21 s on 4 vCPUs (Intel Xeon).", "BoltzTraP2, band interpolation and Boltzmann transport (11 atoms, 9 bands, 207 irreducible k-points): 9 s on 4 vCPUs (AMD EPYC).", "Together these used 21 vCPU-minutes."]}}